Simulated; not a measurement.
{"formula": "C10H8CuN2O6V2", "space_group": "P-1", "property": "Bader charges", "method": {"name": "r²SCAN+rVV10, with Bader's analysis of the density", "program": "our DFT code", "known_error": "In our tests on over 100 crystals, our DFT code's and VASP's mean charges of an element differed by 0.01 e in the median, and by about 0.3 e at most, in perchlorates, where our DFT code's match a calculation with all the electrons."}, "notes": ["Sites are numbered by element in the order of the structure's list, and are given only where an element's atoms differ by 0.05 e or more.", "A Bader charge is not an oxidation state: in a salt it's usually smaller, and in an alloy it also counts how the atoms share the space.", "Our own script averages the atoms' charges, and gives any maximum of the density on a bond between two like atoms of a non-metal or metalloid to those atoms.", "The remaining notes are on the crystal's structure and ground state.", "r²SCAN binds monovalent Cu in oxides too weakly against divalent Cu and the metal, by about 0.1 eV for each Cu atom in our test against measurement. So it makes Cu₂O unstable against CuO and Cu, though the real one is stable.", "Without a U, the gap in r²SCAN+rVV10 of a compound with moments on an open d shell can be several times too narrow.", "r²SCAN+rVV10 can choose the wrong magnetic order, or give one to a crystal that really has none."], "caution": "The crystal's structure or ground state is in some doubt; see the notes after the results.", "values": {"mean_charges_e": {"N": -1.32, "H": 0.12, "Cu": 1.24, "V": 2.25, "C": 0.2, "O": -1.01}, "charges_of_unlike_sites_e": {"H1": 0.11, "H2": 0.12, "H3": 0.14, "H4": 0.13, "H5": 0.14, "H6": 0.12, "H7": 0.12, "H8": 0.08, "C1": 0.5, "C2": -0.01, "C3": -0.03, "C4": 0.52, "C5": -0.03, "C6": 0.51, "C7": 0.53, "C8": -0.01, "C9": 0.0, "C10": -0.02, "O1": -0.99, "O2": -0.96, "O3": -1.1, "O4": -1.01, "O5": -0.89, "O6": -1.12}, "mean_basin_volumes_Å3": {"N": 12.3, "H": 5.4, "Cu": 10.2, "V": 7.8, "C": 10.1, "O": 17.1}}, "structure": {"cell": {"a": 7.877, "b": 8.06, "c": 10.194, "alpha": 72.03, "beta": 85.17, "gamma": 76.37}, "sites": [["N", "2i", 0.0969, 0.2638, 0.0739], ["N", "2i", 0.12, 0.9119, 0.77], ["H", "2i", 0.0917, 0.4168, 0.6765], ["H", "2i", 0.1279, 0.7468, 0.1887], ["H", "2i", 0.1834, 0.0488, 0.5723], ["H", "2i", 0.317, 0.4794, 0.8059], ["H", "2i", 0.3109, 0.3746, 0.0616], ["H", "2i", 0.3398, 0.8202, 0.061], ["H", "2i", 0.4596, 0.0976, 0.6426], ["H", "2i", 0.459, 0.0218, 0.1111], ["Cu", "2i", 0.0795, 0.1624, 0.2794], ["V", "2i", 0.2344, 0.7316, 0.4709], ["V", "2i", 0.372, 0.3861, 0.3484], ["C", "2i", 0.0276, 0.766, 0.994], ["C", "2i", 0.0307, 0.7153, 0.137], ["C", "2i", 0.0931, 0.3746, 0.7883], ["C", "2i", 0.1566, 0.8542, 0.9054], ["C", "2i", 0.2173, 0.4099, 0.8588], ["C", "2i", 0.2163, 0.3505, 0.0021], ["C", "2i", 0.2237, 0.0006, 0.6789], ["C", "2i", 0.3082, 0.8762, 0.9526], ["C", "2i", 0.3753, 0.0294, 0.7189], ["C", "2i", 0.4192, 0.963, 0.8572], ["O", "2i", 0.0573, 0.7854, 0.5622], ["O", "2i", 0.2295, 0.89, 0.3227], ["O", "2i", 0.2358, 0.5239, 0.4421], ["O", "2i", 0.2701, 0.2328, 0.3334], ["O", "2i", 0.4117, 0.51, 0.1965], ["O", "2i", 0.4269, 0.7117, 0.5595]], "relaxed_in": "r²SCAN+rVV10", "starting_structure": "a measured one from the Crystallography Open Database"}, "ground_state": {"method": "r²SCAN+rVV10", "program": "our DFT code", "energy_above_hull_meV_per_atom": 198, "magnetic_order": "ferromagnetic", "kind_of_order_is_decided_in_this_method": false}, "notes_on_the_results": {"notes": ["The remaining notes are on the crystal's structure and ground state.", "Its volume ends 8% smaller than in the measured structure from which it began. The calculation leaves out thermal and zero-point expansion.", "The magnetic order is undecided, since the lowest states are too close to rank with confidence.", "The gap depends on the order: in r²SCAN+rVV10 and on the same k-points, another state, with opposed spins and no net moment, has a gap that is 0.16 eV wider."]}, "run_times": {"this_property": ["Our DFT code, r²SCAN+rVV10 single point with Bader charges (58 atoms, 75 k-points, spin-polarised): 2.1 min on 16 vCPUs (AMD EPYC)."]}}